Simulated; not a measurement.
{"formula": "Ca2MnPt4Ga3", "space_group": "P-4m2", "property": "electric field gradients and quadrupole couplings", "method": {"name": "r²SCAN", "program": "dft", "known_error": "These runs use the DFT code's usual PAW data, as the ground state did."}, "notes": ["The gradients are for atoms at rest. Vzz is the tensor's principal value of largest size. A coupling is the size of eQVzz/h, for the isotope's tabulated quadrupole moment Q (Stone, IAEA, INDC(NDS)-0833, 2021). A site's number counts its element's sites in the structure's order.", "Spin–orbit coupling is left out, which can move the gradients at and beside Pt. In our tests it moved some heavy elements' by next to nothing, and Bi's in Bi₂Se₃ by over half.", "The gradients are those of the magnetic state, whose order, uneven filling of the orbitals or slight distortion can give a site a gradient or an asymmetry that the structure's symmetry forbids. Where it makes a site's atoms differ, the largest is given. An NQR line leaves out the hyperfine field of that order, which would split it.", "The remaining notes are on the crystal's structure and ground state.", "r²SCAN can give a metal moments that are too large, or that the real one lacks, and can choose the wrong order."], "caution": "Some of these results are doubtful; see the notes after them.", "values": {"sites": {"Ca": {"Vzz_1e21_V_per_m2": 1.21, "asymmetry": 0.11, "isotope": "43Ca", "quadrupole_coupling_size_MHz": 1.2, "highest_NQR_line_MHz": 0.256}, "Mn": {"Vzz_1e21_V_per_m2": 0.85, "asymmetry": 0.0, "isotope": "55Mn", "quadrupole_coupling_size_MHz": 6.76, "highest_NQR_line_MHz": 2.03}, "Pt1": {"Vzz_1e21_V_per_m2": 10.7, "asymmetry": 0.0, "Vzz_axis": "along c"}, "Pt2": {"Vzz_1e21_V_per_m2": 9.12, "asymmetry": 0.0, "Vzz_axis": "along c"}, "Pt3": {"Vzz_1e21_V_per_m2": -19.0, "asymmetry": 0.72, "Vzz_axis": "along c (towards a neighbouring Ga)"}, "Ga1": {"Vzz_1e21_V_per_m2": -1.48, "asymmetry": 0.0, "isotope": "69Ga", "quadrupole_coupling_size_MHz": 6.12, "highest_NQR_line_MHz": 3.06}, "Ga2": {"Vzz_1e21_V_per_m2": -6.21, "asymmetry": 0.08, "isotope": "69Ga", "quadrupole_coupling_size_MHz": 25.7, "highest_NQR_line_MHz": 12.9}}}, "structure": {"cell": {"a": 4.125, "c": 10.948}, "sites": [["Ca", "2g", 0, 0.5, 0.2534], ["Mn", "1a", 0, 0, 0], ["Pt", "1c", 0.5, 0.5, 0.5], ["Pt", "1d", 0, 0, 0.5], ["Pt", "2g", 0, 0.5, 0.8594], ["Ga", "1b", 0.5, 0.5, 0], ["Ga", "2g", 0, 0.5, 0.6328]], "relaxed_in": "r²SCAN", "starting_structure": "a calculated one from the Alexandria database"}, "ground_state": {"method": "r²SCAN", "program": "dft", "energy_above_hull_meV_per_atom": 9, "magnetic_order": "antiferromagnetic"}, "notes_on_the_results": {"notes": ["At Pt1, a coarser mesh of k-points changes the gradient by 10%.", "At Pt2, a coarser mesh of k-points changes the gradient by 8%.", "By Löwdin's projections in the DFT code, Pt1's d orbitals hold 9.01 electrons, and dxy + dx²−y² − (dxz + dyz)/2 − dz² is −0.09, with z along the axis of Vzz; Pt2's d orbitals hold 9.01 electrons, and dxy + dx²−y² − (dxz + dyz)/2 − dz² is −0.08, with z along the axis of Vzz; Pt3's d orbitals hold 9.10 electrons, and dxy + dx²−y² − (dxz + dyz)/2 − dz² is +0.09, with z along the axis of Vzz. These counts move charge from anions to cations, so they compare only between sites with like neighbours, and to about 0.03 electron. A positive imbalance makes Vzz more positive, but uneven p orbitals, which aren't counted, often outweigh it.", "The gradient at Pt1, Pt2 and Pt3 is what is left of large parts that cancel.", "At Ca, Mn, Ga1 and Ga2, a coarser mesh of k-points may change the gradient by up to a quarter, or by 0.04 × 10²¹ V/m² where it is small.", "We haven't compared a gradient at Pt1, Pt2 and Pt3 with measurement, so the known error doesn't cover it."]}, "run_times": {"this_property": ["r²SCAN single point with electric field gradients (20 atoms, 512 k-points, spin-polarised): 2.2 min on 16 vCPUs (Intel Xeon).", "r²SCAN single point with electric field gradients on a coarser k-mesh as a check (20 atoms, 243 k-points, spin-polarised): 3.2 min on 4 vCPUs (Intel Xeon).", "r²SCAN single point (20 atoms, 243 k-points, spin-polarised): 85 s on 16 vCPUs (AMD EPYC).", "Together these used 71 vCPU-minutes."]}}